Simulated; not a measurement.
{"formula": "TmAu", "space_group": "Pm-3m", "property": "relaxed structure and ground state", "method": {"name": "revPBE", "program": "our DFT code", "in_general": "The crystal is relaxed with density functional theory in our DFT code, a plane-wave PAW code, using revPBE, a GGA functional, with spin. DFT starts from a learned potential's guess (PET-MAD or PET-OMat) where that lies near the starting structure, and from the starting structure too where the guess goes far. A few collinear magnetic orders are tried wherever a moment survives, and the relaxation keeps the starting symmetry unless such an order lowers it. All this is at 0 K, for perfectly ordered crystals, without zero-point energy, spin–orbit coupling, a Hubbard U or long-range dispersion forces.", "caveats": ["Holding 4f in the core can leave false steps in formation energy against La and Lu, which keep it in the valence. We haven't measured them in revPBE. A frozen 4f shell overstates the lanthanides' contraction. In our r²SCAN tests against measured cells, insulators' volumes were typically 2% too large with Pr or Nd and 1 to 2% too small with Dy to Tm, against 0.5% too large with Y, La or Lu.", "Our PAW files hold the 4f electrons of Tm in the core, as those of a trivalent ion, so its 4f moments and levels are left out unless a method treats that shell by name."]}, "notes": ["Tm is calculated as trivalent, with its 4f electrons held in the core, so their moment and levels are left out. Its PAW file is pslibrary's, regenerated by Quantum ESPRESSO 7.5's atomic code with an added f projector that was set by agreement with VASP.", "Holding 4f in the core can leave false steps in formation energy against La and Lu, which keep it in the valence. We haven't measured them in revPBE. A frozen 4f shell overstates the lanthanides' contraction. In our r²SCAN tests against measured cells, insulators' volumes were typically 2% too large with Pr or Nd and 1 to 2% too small with Dy to Tm, against 0.5% too large with Y, La or Lu."], "values": {"volume_Å3_per_atom": 22.91, "density_g_per_cm3": 13.26, "formation_energy_eV_per_atom": -0.889, "band_gap_eV": 0.0, "magnetic_order_without_4f_moments": "none"}, "structure": {"cell": {"a": 3.578}, "sites": [["Tm", "1a", 0, 0, 0], ["Au", "1b", 0.5, 0.5, 0.5]], "relaxed_in": "revPBE", "starting_structure": "a measured one from the Crystallography Open Database", "before_relaxation": {"space_group": "Pm-3m", "cell": {"a": 3.52}, "sites": [["Tm", "1a", 0, 0, 0], ["Au", "1b", 0.5, 0.5, 0.5]]}}, "measured": ["Measured at an unlisted temperature: a = 3.520 Å (McMasters et al., Journal of the Less Common Metals, 1971; COD 1510316). The relaxed volume is 5.0% larger."], "notes_on_the_results": {"notes": ["Relaxed TmAu: space group Pm-3m, 2 atoms in the primitive cell, 22.91 Å³ per atom, 13.26 g/cm³", "Neighbours: Tm has 8 Au at 3.10 Å and 6 Tm at 3.58 Å. Au has 8 Tm at 3.10 Å and 6 Au at 3.58 Å.", "Formation energy: −0.889 eV per atom, from hcp Tm (space group P6_3/mmc) and fcc Au (space group Fm-3m).", "Magnetism: no moments. No lower state came from starting with parallel spins. Tm's 4f moment is left out, since its 4f electrons are held in the core.", "Band gap (revPBE): none, so it is a metal. The density of states at the Fermi level, averaged over about 0.1 eV, is 0.50 per eV per atom."]}, "run_times": {"this_calculation": ["Our DFT code, revPBE single point, 4 runs (2 atoms): from 2 s (256 k-points, spin-polarised) to 5 s (1,372 k-points, spin-polarised, light settings) on 4 vCPUs (Intel Xeon), summing to 12 s.", "Our DFT code, revPBE relaxation, 2 runs (2 atoms): 12 s (2,048 k-points, 7 steps) and 12 s (4,394 k-points, 4 steps) on 4 vCPUs (Intel Xeon).", "Our DFT code, revPBE single point with band energies (2 atoms, 11×11×11 k-mesh, bands at 176 k-points): 3 s on 4 vCPUs (Intel Xeon).", "Together these used 2.6 vCPU-minutes."]}}